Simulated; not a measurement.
{"formula": "KSn4(PO4)3", "space_group": "R3c", "property": "band gap", "method": {"name": "HSE06, without phonons or spin–orbit coupling, but for the values that name the coupling", "program": "dft", "known_error": "In our tests on crystals other than halides to which it gave 4 to 6 eV, HSE06 missed 14 measured band gaps by 0.4 eV on average, nearly always too narrow, and 28 edges of absorption by as much, either way."}, "notes": ["The change that spin–orbit coupling makes to the gap is from HSE06 made self-consistent with it."], "structure": {"cell": {"a": 9.829, "c": 24.57}, "sites": [["K", "6a", 0, 0, -0.0007], ["Sn", "6a", 0, 0, 0.1492], ["Sn", "18b", 0.1593, 0.409, 0.453], ["P", "18b", 0.005, 0.4703, 0.2494], ["O", "18b", 0.0114, 0.4681, 0.6932], ["O", "18b", 0.0381, 0.2504, 0.9137], ["O", "18b", 0.1119, 0.3712, 0.1266], ["O", "18b", 0.1673, 0.4907, 0.2634]], "relaxed_in": "r²SCAN", "starting_structure": "a measured one from the Crystallography Open Database"}, "values": {"band_gap_eV": 4.8, "gap_type": "direct", "valence_top_at": "Γ", "conduction_bottom_at": "Γ", "least_direct_gap_eV": 4.8, "band_gap_with_spin_orbit_eV": 4.75, "least_direct_gap_with_spin_orbit_eV": 4.75}, "ground_state": {"method": "r²SCAN", "program": "dft", "energy_above_hull_meV_per_atom": 0, "band_gap_eV": 4.15, "band_gap_with_spin_orbit_eV": 4.09, "magnetic_order": "none"}, "run_times": {"this_property": ["HSE06 single point (40 atoms, 2×2×2 k-mesh): 25 s on 16 vCPUs (AMD EPYC).", "HSE06 single point with band energies (40 atoms, 9 k-points, bands at 1 k-point): 38 s on 16 vCPUs (AMD EPYC).", "HSE06+SOC single point with band energies (40 atoms, 9 k-points, bands at 1 k-point): 3.8 min on 32 vCPUs (AMD EPYC).", "Together these used 2.3 vCPU-hours."]}}